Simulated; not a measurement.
{"formula": "Sr2AgSb2", "space_group": "C2/m", "property": "Mössbauer parameters", "of": {"nucleus": "121Sb"}, "method": {"name": "r²SCAN+rVV10", "program": "dft", "known_error": "In our tests its isomer shifts missed 16 measured ones by 0.5 mm/s on average, and its quadrupole couplings missed 83 measured ones of various elements, three of them Sb's, by 10% in the median."}, "notes": ["The parameters are for atoms at rest. Velocities are for the γ ray of 37.13 keV. The coupling is eQVzz, for the ground level's tabulated quadrupole moment Q of −543 mb (Stone, IAEA, INDC(NDS)-0833, 2021). A site's number counts its element's sites in the structure's order.", "The isomer shift is against InSb, from the density at the nucleus by a straight line that is fitted to the measured shifts of 16 sites. In our tests that line put InSb itself at +0.47 mm/s, and not at zero. How well it ranks similar crystals hasn't been tested.", "Spin–orbit coupling is left out, which can move the gradients at and beside Sb. In our tests it moved some heavy elements' by next to nothing, and Bi's in Bi₂Se₃ by over half."], "caution": "The crystal's structure or ground state is in some doubt; see the notes after the results.", "values": {"sites": {"Sb1": {"isomer_shift_mm_per_s": 0.91, "quadrupole_coupling_mm_per_s": -15.34, "Vzz_1e21_V_per_m2": 35.0, "asymmetry": 0.46, "Vzz_axis": "towards a neighbouring Sb"}, "Sb2": {"isomer_shift_mm_per_s": 1.23, "quadrupole_coupling_mm_per_s": -6.91, "Vzz_1e21_V_per_m2": 15.8, "asymmetry": 0.0, "Vzz_axis": "towards a neighbouring Ag"}}, "mean_isomer_shift_mm_per_s": 1.07}, "structure": {"cell": {"a": 12.184, "b": 4.68, "c": 11.872, "beta": 113.36}, "sites": [["Sr", "4i", 0.0787, 0, 0.4024], ["Sr", "4i", 0.3112, 0, 0.8486], ["Ag", "4i", 0.414, 0, 0.182], ["Sb", "4i", 0.0604, 0, 0.9193], ["Sb", "4i", 0.3339, 0, 0.3655]], "relaxed_in": "r²SCAN+rVV10", "starting_structure": "a calculated one from the Alexandria database"}, "ground_state": {"method": "r²SCAN+rVV10", "program": "dft", "energy_above_hull_meV_per_atom": 87, "magnetic_order": "none"}, "notes_on_the_results": {"notes": ["By Löwdin's projections, Sb1's valence shell holds 1.54 s and 3.82 p electrons, of which the p orbital along the axis of Vzz holds 0.99 electrons, and the two across it 1.42 each on average; Sb2's valence shell holds 1.51 s and 4.03 p electrons, of which the p orbital along the axis of Vzz holds 1.27 electrons, and the two across it 1.38 each on average. These counts move charge from anions to cations, so they compare only between sites with like neighbours, and to about 0.03 electron. In our tests such counts followed large changes of a gradient, but not always those of about 10%. In a few test crystals an s electron was worth about −19 mm/s of shift, and a p electron +1.", "The remaining notes are on the crystal's structure and ground state.", "The ground state's bands, in r²SCAN+rVV10, touch or overlap only slightly, and that functional can close a real gap."]}, "run_times": {"this_property": ["r²SCAN+rVV10 single point with electric field gradients, 2 runs (10 atoms): 14 s (675 k-points) and 26 s (1,512 k-points) on 16 vCPUs (AMD EPYC).", "r²SCAN+rVV10 single point (10 atoms, 288 k-points): 16 s on 16 vCPUs (AMD EPYC).", "Together these used 15 vCPU-minutes."]}}